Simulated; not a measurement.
{"formula": "Sc8Ge3PTe4", "space_group": "R-3m", "property": "orbital make-up of the electronic states", "method": {"name": "r²SCAN, with Löwdin's projections of the states", "program": "our DFT code", "known_error": "In our tests on 61 crystals, our DFT code and VASP agreed within 0.05 eV on a centre and 1 point on a share nine times in ten, but another choice of orbitals often changes a share by 10 to 60% of itself, and typically moves a centre by 0.1 eV, or by 0.3 for an early metal's d and 0.7 for a metal's p."}, "notes": ["Our DFT code projects the states on free atoms' orbitals, made orthogonal by Löwdin's method, and our own script averages over energy, so counts and shares are approximate.", "A shell's centre is the mean energy of the middle 80% of its filled states, over all its element's atoms, and its marks are the means around their 10% and 90% points. Its count includes its share of the bonds, so a formally empty shell has one too.", "Energies are from the Fermi level, and states are counted down to −17 eV. A shell may have gaps between its marks, so its centre is a mean and needn't be a level. Weight in a distant band can pull a mark far out, and the centre too.", "Densities of states are of both spins, and are converged to about 5%, except beside narrow peaks and in dips. Those at the Fermi level are averaged over about 0.1 eV, so beside a steep edge they take in its tail.", "The rest of the states lies in shells that aren't named, such as most elements' outer s, or in no orbital, as between the atoms. Most metals' empty p shells aren't projected on, so their neighbours' counts and shares take in part of that weight.", "The d shell of Sc is wide enough to take in part of the neighbours' states, so its weight in the filled states and at the Fermi level can be too high.", "These states are calculated without spin–orbit coupling, which would split Te 5p."], "structure": {"cell": {"a": 7.983, "c": 20.007}, "sites": [["Sc", "6c", 0, 0, 0.2394], ["Sc", "18h", 0.166, 0.834, 0.5713], ["Ge", "9d", 0.5, 0, 0.5], ["P", "3b", 0, 0, 0.5], ["Te", "3a", 0, 0, 0], ["Te", "9e", 0.5, 0, 0]], "relaxed_in": "r²SCAN", "starting_structure": "a calculated one from the Alexandria database"}, "values": {"filled_shells": {"Sc 3d": {"electrons_per_atom": 1.8, "centre_eV": -2.5, "lower_mark_eV": null, "upper_mark_eV": -0.8}, "Ge 4s": {"electrons_per_atom": 1.5, "centre_eV": -8.44, "lower_mark_eV": -8.9, "upper_mark_eV": -7.1}, "Ge 4p": {"electrons_per_atom": 3.4, "centre_eV": -1.97, "lower_mark_eV": -4.1, "upper_mark_eV": -1.1}, "P 3p": {"electrons_per_atom": 4.2, "centre_eV": -3.25, "lower_mark_eV": -4.6, "upper_mark_eV": -2.1}, "Te 5s": {"electrons_per_atom": 1.7, "centre_eV": -12.14, "lower_mark_eV": -12.7, "upper_mark_eV": -11.0}, "Te 5p": {"electrons_per_atom": 4.7, "centre_eV": -3.75, "lower_mark_eV": -5.2, "upper_mark_eV": -2.1}}, "states_at_the_fermi_level_per_eV_per_atom": 0.21, "mean_states_per_eV_per_atom_in_ranges_from_the_fermi_level": {"−1.5 to 0 eV": 0.37, "−0.3 to 0 eV": 0.17, "0 to 0.3 eV": 0.29, "0 to 1.5 eV": 0.62}, "shares_at_the_fermi_level_percent": {"Sc 3d": 81, "Ge 4p": 7, "Te 5p": 6, "P 3p": 1, "the rest": 5}, "states_at_the_fermi_level_per_eV_per_atom_of_its_element": {"Sc 3d": 0.34, "Ge 4s": 0.001, "Ge 4p": 0.075, "P 3p": 0.03, "Te 5s": 0.001, "Te 5p": 0.052}}, "ground_state": {"method": "r²SCAN", "program": "our DFT code", "energy_above_hull_meV_per_atom": 19, "magnetic_order": "none"}, "notes_on_the_results": {"notes": ["Part of Sc 3d lies far down, among the s bands, which pull its lower mark down to −6.8 eV, so that isn't given as a value.", "Within 1.5 eV of the Fermi level the density of states, per eV and atom and averaged over about 0.1 eV, is highest (1.22) at the upper end of that range. Within 1.5 eV of the Fermi level it is lowest (0.095) at −0.40 eV."]}, "run_times": {"this_property": ["Our DFT code, r²SCAN single point with density of states (16 atoms, 6×6×6 k-mesh, 10×10×10 k-mesh for the density of states): 37 s on 16 vCPUs (AMD EPYC)."]}}